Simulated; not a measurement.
{"formula": "K3CoF6", "space_group": "C2/m", "property": "effective masses", "method": {"name": "r²SCAN+U without spin–orbit coupling or phonons, as the bare bands' conductivity masses, averaged over each edge's carriers at 300 K", "program": "The DFT code and BoltzTraP2 26.3.1"}, "notes": ["A carrier's mass is the harmonic mean over directions.", "The distance to the next band is the least at one k-point, among the states within 0.1 eV of the edge.", "The moments are held in their order, which a real crystal may have lost at 300 K. Another order, even of nearly the same energy, can halve or double a heavy mass.", "Values are capped at 50 mₑ. A heavier mass is only rough, and the interpolation's noise can make it far too light.", "These masses can depend strongly on the U, and with the same U two codes differed by a quarter in one of our tests. Real carriers in such a crystal may hop as small polarons, which are left out.", "The remaining notes are on the crystal's structure and ground state.", "In our tests on five chlorides and bromides, the gap in r²SCAN with a U was up to 1.5 eV too narrow. We have tested no fluoride, whose gap may be several eV too narrow.", "r²SCAN+U can choose the wrong magnetic order, or give one to a crystal that really has none.", "With a U, an order of the d orbitals can distort a crystal far more than it really does."], "caution": "Some of these results are doubtful; see the notes after them.", "structure": {"cell": {"a": 10.35, "b": 6.025, "c": 6.216, "beta": 122.82}, "sites": [["K", "2a", 0, 0, 0], ["K", "4i", 0.2415, 0, 0.7308], ["Co", "2d", 0, 0.5, 0.5], ["F", "4i", 0.2909, 0, 0.1975], ["F", "8j", 0.055, 0.2738, 0.349]], "relaxed_in": "r²SCAN+U (U = 2.3 eV on Co)", "starting_structure": "a calculated one from the Materials Cloud three-dimensional crystals database, as copied in the data set Massive Atomic Diversity"}, "values": {"electron_mass_mₑ": "over 50", "electron_masses_by_direction_mₑ": {"along b": "over 50", "at 19° from the normal to the ab plane": "over 50", "at 19° from a": "over 50"}, "electron_density_of_states_mass_mₑ": 27, "effective_density_of_conduction_states_at_300_K_per_cm3": 3.6e+21, "distance_to_the_next_conduction_band_of_its_spin_eV": 0.19, "hole_mass_mₑ": "over 50", "hole_masses_by_direction_mₑ": {"at 9° from the normal to the bc plane": "over 50", "along b": "over 50", "at 9° from c": "over 50"}, "hole_density_of_states_mass_mₑ": 24, "effective_density_of_valence_states_at_300_K_per_cm3": 2.9e+21, "distance_to_the_next_valence_band_of_its_spin_eV": 0.06}, "ground_state": {"method": "r²SCAN+U", "program": "dft", "energy_above_hull_meV_per_atom": 6, "magnetic_order": "antiferromagnetic"}, "notes_on_the_results": {"notes": ["Electrons: 61 mₑ along b, 6900 at 19° from the normal to the ab plane and over 100000 at 19° from a, with a harmonic mean of 180. Their density-of-states mass, with all bands and valleys, is 27.4 mₑ. At the edge's own wavevector, the next band of its spin lies 0.21 eV higher. Among the states within 0.1 eV of the edge, that vertical distance falls to about 0.19 eV.", "Holes: 53 mₑ at 9° from the normal to the bc plane, 150 along b and 230 at 9° from c, with a harmonic mean of 99. Their density-of-states mass, with all bands and valleys, is 23.8 mₑ. At the edge's own wavevector, the next band of its spin lies 0.18 eV lower. Among the states within 0.1 eV of the edge, that vertical distance falls to about 0.06 eV.", "The magnetic cell is twice as large as the crystal's primitive cell. That folds the bands, so the next band can be the same one, brought from another wavevector.", "The remaining notes are on the crystal's structure and ground state.", "The crystal's relaxation began in space group Fm-3m with 10 atoms in the primitive cell, and didn't keep that symmetry.", "The crystal lies 6 meV per atom above another structure of this formula, one built by analogy with a form of Na₃NiF₆, in space group P2_1/c."], "on_the_method": {"known_error": "We have no test on magnets or on bands as narrow as its electrons' and holes', whose masses depend strongly on the functional and the U, and whose real carriers often hop as small polarons."}}, "run_times": {"this_property": ["r²SCAN+U single point with band energies, 4 runs (20 atoms, 120 k-points, spin-polarised): from 19 s (bands at 45 k-points) to 2.0 min (bands at 320 k-points) on 16 vCPUs, summing to 3.7 min.", "BoltzTraP2, band interpolation and Boltzmann transport (20 atoms, 10 bands, 62 irreducible k-points): 7 s on 4 vCPUs (AMD EPYC).", "Together these used 60 vCPU-minutes."]}}